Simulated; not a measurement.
{"fragment": "Mo(C6H6)2", "formula": "MoC12H12", "abbreviations": {"C6H6": "benzene, C6H6"}, "face": "Mo(110)", "about": "Part of a network of reactions for the thermal atomic layer deposition of Mo on itself. The slab was cut from the crystal at rev-vdW-DF2's lattice (a = 3.149 Å), and is 6.7 Å thick, with its lowest 50% of atoms held. In rev-vdW-DF2's tests of this slab with Cl, CO and an adatom, a finer k-mesh than the energies' moved an energy of adsorption by up to 0.03 eV (1.5%), a wider cell (where the site was the same) by 0.02 eV (0.8%), and more held layers by 0.02 eV (0.9%), where the percentages are of those energies' mean size. ", "method": "Plane-wave PAW DFT. rev-vdW-DF2 made the structures and vibrations, from starts that learned potentials proposed, and r²SCAN+rVV10, optB88-vdW and RPBE are single points on those structures. optB88-vdW is close kin to rev-vdW-DF2, so their agreement shows little, and RPBE has no dispersion, so it binds large fragments too weakly. A star marks what is adsorbed. Each fragment is alone in its cell on a clean face, where a film that grows is crowded and rough. Energies are electronic, with no zero-point energy unless they say so. The slab is Mo100, with its lowest 50 atoms held, in a cell of 1.75 nm² by 25 Å, with a dipole correction. Its k-mesh is 2×2 shifted for structures and 3×3 for energies, which are extrapolated from a Gaussian smearing of 0.2 eV. Each energy had a search for lower electronic states. rev-vdW-DF2's also tested for a magnet, and the other methods have spin only where it found one. Free molecules and solids were relaxed in rev-vdW-DF2 too, in cells and meshes of their own, and each method has one cutoff for them and the slab. Atoms count as bonded within 1.22 times the sum of their covalent radii plus 0.1 Å, and hollows of different stacking aren't told apart. Wavenumbers are with the slab held still, so by the reduced mass the stretch of a bond to one of its atoms is too low, by up to about half where that atom is much the lighter.", "search": "The learned potential PET-MAD relaxed 64 starts, which were made by bringing the free molecule down onto the face, so a form that lies behind a barrier isn't among them. It then tried 32 changes to the lowest. Another learned potential relaxed 96 more starts. DFT relaxed 4 of the proposed structures. Its metal stayed off the slab. ", "known_errors": ["Against 9 binding energies of H, O and small molecules on Ru, Rh and Ir, derived from measurements, the mean absolute error was 0.33 eV (29% of the mean size) in rev-vdW-DF2, 0.49 (43%) in r²SCAN+rVV10, 0.33 (29%) in optB88-vdW and 0.29 (25%) in RPBE. In rev-vdW-DF2, all of them were too strong. RPBE's error is mostly that of NH₃ and two alkanes, which it binds too weakly or not at all. In rev-vdW-DF2, 7 differences between them of over 0.2 eV (0.61 on average) were 25% off, and 100% had the right sign. So rev-vdW-DF2 missed our pass mark (0.2 eV and 25%, with differences under 50% off and 85% right in sign). Trends between faces are barely tested. No measured case had a halogen, a precursor or a large ligand, or was on Mo or a compound.", "In all 26 whole reactions that were checked against tabulated enthalpies (of metal halides, carbonyls and RuO₄), all four methods put the way from the gaseous precursor to the film too far uphill, by a mean 1.6 to 1.9 eV a molecule (47% to 57% of the mean size). Their spread doesn't show this error, and how it's shared among the steps is unknown.", "A random 75 early fragments were searched again, about three times as hard and from another seed. In rev-vdW-DF2 that found a state over 0.1 eV lower (3% of a mean formation energy) in 6 of them, by at most 0.8 eV. The larger ones among them had had about 50 to 65 starts on PET-MAD, where later ones have 112."], "adsorption_energy_eV": {"reaction": "Mo(C6H6)2(g) → Mo(C6H6)2*", "rev-vdW-DF2": -2.0, "r²SCAN+rVV10": -2.25, "optB88-vdW": -1.86, "RPBE": -0.15, "range": "2.10 eV, 134% of their mean size (0.39 eV without RPBE)", "signs": "agree"}, "formation_energy_eV": {"reaction": "Mo(solid) + 12 CH4(g) → Mo(C6H6)2* + 18 H2(g)", "rev-vdW-DF2": 12.19, "r²SCAN+rVV10": 13.74, "optB88-vdW": 12.27, "RPBE": 15.68, "range": "3.49 eV, 26% of their mean size (1.55 eV without RPBE)", "signs": "agree"}, "desorption": {"about": "Whole, by detailed balance with an ideal gas, assuming that every collision sticks with no barrier, on 15 sites a nm². It may react sooner. The adsorbate's atoms vibrate harmonically on a rigid slab, with imaginary modes and those under 50 cm⁻¹ raised to that, which understates the entropy of what is loosely bound.", "°C": [200, 300, 400], "rev-vdW-DF2_zero_point_change_on_adsorbing_eV": -0.14, "free_energy_of_adsorption_at_10_Pa_eV": {"rev-vdW-DF2": [-0.85, -0.6, -0.36], "r²SCAN+rVV10": [-1.1, -0.85, -0.61], "optB88-vdW": [-0.71, -0.46, -0.21]}, "log10_rate_constant_per_s": {"rev-vdW-DF2": [-5.4, -1.6, 1.0], "r²SCAN+rVV10": [-8.0, -3.8, -0.9], "optB88-vdW": [-3.8, -0.4, 2.0], "range": [4.2, 3.4, 2.9]}, "unbound_at_this_structure_or_too_weakly_bound_for_a_rate_in": ["RPBE"]}, "in_rev-vdW-DF2": {"bonded": "C to 3 Mo; C to 1 Mo (×5)", "bonds_to_the_slab_Å": {"C14–Mo(s)": [2.46, 2.58, 2.58], "C16–Mo(s)": [2.27], "C18–Mo(s)": [2.6], "C20–Mo(s)": [2.32], "C22–Mo(s)": [2.62], "C24–Mo(s)": [2.27]}, "own_bonds_Å": {"Mo1–C2": 2.23, "Mo1–C4": 2.28, "C2–C4": 1.43, "Mo1–C6": 2.26, "C4–C6": 1.42, "Mo1–C8": 2.26, "C6–C8": 1.43, "Mo1–C10": 2.27, "C8–C10": 1.43, "Mo1–C12": 2.27, "C2–C12": 1.43, "C10–C12": 1.42, "Mo1–C14": 2.5, "Mo1–C16": 2.25, "C14–C16": 1.49, "Mo1–C18": 2.34, "C16–C18": 1.46, "Mo1–C20": 2.29, "C18–C20": 1.47, "Mo1–C22": 2.34, "C20–C22": 1.46, "Mo1–C24": 2.26, "C14–C24": 1.49, "C22–C24": 1.46}, "bader_charge_e": -0.61, "bader_charges_e": {"Mo1": 1.12, "C2": -0.13, "C4": -0.11, "C6": -0.12, "C8": -0.13, "C10": -0.11, "C12": -0.12, "C14": -0.3, "C16": -0.32, "C18": -0.22, "C20": -0.29, "C22": -0.22, "C24": -0.31}, "work_function_eV": {"clean": 4.84, "with_it": 3.94}, "d_band_centre_of_the_bonded_atoms_when_clean_eV": -0.2, "largest_move_of_a_slab_atom_Å": 0.13, "wavenumbers_cm-1": "37 39 41 78 89 103 127 168 187 231 240 279 332 359 367 377 389 459 475 515 532 536 591 593 605 648 653 669 771 801 807 817 827 833 843 860 863 893 895 902 956 968 974 988 992 1014 1050 1075 1105 1112 1121 1201 1247 1300 1303 1305 1330 1340 1374 1406 1415 1431 1452 2749 3003 3014 3039 3042 3057 3078 3083 3084 3094 3095 3099", "poses_and_their_eV_above_it_on_the_structures_mesh": [["C to 3 Mo; C to 1 Mo (×5)", 0.0], ["C to 1 Mo (×5); C to 3 Mo", 0.0], ["C to 1 Mo (×2); C to 2 Mo (×4)", 0.12]], "structure_Å": "Mo1 0.00 0.00 4.09; C2 1.21 -0.57 5.88; H3 2.18 -1.05 5.88; C4 0.02 -1.36 5.92; H5 0.09 -2.45 5.94; C6 -1.25 -0.73 5.83; H7 -2.16 -1.33 5.79; C8 -1.34 0.70 5.77; H9 -2.31 1.18 5.67; C10 -0.15 1.49 5.80; H11 -0.22 2.57 5.72; C12 1.12 0.86 5.86; H13 2.03 1.47 5.84; C14 -1.09 0.75 1.96; H15 -1.98 1.38 2.22; C16 0.21 1.38 2.32; H17 0.27 2.45 2.57; C18 1.40 0.55 2.30; H19 2.37 0.99 2.55; C20 1.27 -0.91 2.41; H21 2.13 -1.51 2.70; C22 -0.05 -1.52 2.32; H23 -0.14 -2.59 2.57; C24 -1.24 -0.69 2.33; H25 -2.22 -1.11 2.59; Mo(s) -1.32 -1.00 0.08; Mo(s) -2.31 1.60 0.00; Mo(s) 0.48 1.55 0.08; Mo(s) 1.46 -1.06 0.10"}, "run_times": ["a search for a fragment's poses with the learned potential PET-MAD (125 atoms): 539 s on 16 vCPUs (AMD EPYC).", "relaxations with a learned potential, and not DFT (125 atoms): 22 s on one shared H100.", "rev-vdW-DF2 relaxation of a slab, 5 runs (100 to 125 atoms): 112 to 1,344 s each on 16 vCPUs (AMD EPYC).", "rev-vdW-DF2 single point on a slab, with a search for lower electronic states, 2 runs (100 atoms): 64 to 610 s each on 16 vCPUs (AMD EPYC).", "r²SCAN+rVV10 single point on a slab, with a search for lower electronic states, 2 runs (100 to 125 atoms): 225 to 253 s each on 16 vCPUs (AMD EPYC).", "optB88-vdW single point on a slab, with a search for lower electronic states, 2 runs (100 to 125 atoms): 78 to 104 s each on 16 vCPUs (AMD EPYC).", "RPBE single point on a slab, with a search for lower electronic states, 2 runs (100 to 125 atoms): 63 to 99 s each on 16 vCPUs (AMD EPYC).", "a run of the DFT code that needed more memory (125 atoms): 866 s on 16 vCPUs (AMD EPYC).", "rev-vdW-DF2 single point on a slab, with a search for lower electronic states (125 atoms): 264 s on 32 vCPUs (AMD EPYC).", "rev-vdW-DF2 force constants of an adsorbate by finite differences in the DFT code, 5 runs (125 atoms): 918 to 1,284 s each on 16 vCPUs (AMD EPYC)."]}